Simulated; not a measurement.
{"material": "amorphous Bi₄₉Ti₃₁Nb₂₀ oxide", "nominal_atomic_percent": {"Bi": 17.16, "Nb": 7.01, "O": 64.97, "Ti": 10.86}, "how_its_cells_were_made": "The learned potential PET-MAD-S 1.6 cooled 6 melts of about 100 atoms (starting temperature 3400 to 3900 K) at 75 to 85 K/ps, with its pressure corrected to DFT's, to 45% of their starting temperature, and then to 300 K in a few ps. VASP, in r²SCAN+rVV10 without spin, then relaxed each glass's atoms and volume at 0 K. Springs kept the hot anions from pairing. So fast a quench leaves more disorder than a real glass has, and the composition may really crystallise or unmix.", "cells": 6, "density": {"method": "The volume that VASP's r²SCAN+rVV10 gave after the learned potential's quench.", "known_error": "It was 4% from the measured density (root mean square) in 45 oxide glasses and dense films.", "g_per_cm3": 6.69}, "thermal_conductivity": {"method": "Calculated by the harmonic theory of Allen and Feldman, in r²SCAN+rVV10 without spin, by our plane-wave PAW DFT code. That relaxed each cell's atoms again at its volume, to 0.003 eV/Å, and found its force constants by perturbation theory, at 500 eV and Γ. They were interpolated to 4×4×4 wavevectors, with the long-ranged forces of the Born charges. A mode's diffusivity sums its couplings to the others by the heat flux, and we gave that sum's delta function a Gaussian's standard deviation of 0.97 to 1 meV, which is four spacings of the lower half of the modes. The modes have Bose–Einstein statistics, and the structure is frozen at every temperature. Anharmonicity, the long free paths of sound waves, any electrons' heat and a film's interfaces are left out.", "known_error": "It usually reads low, and it failed its check on films. For about 55 bulk oxide glasses at room temperature, it gave a median 0.8 of the measured value, and 0.65 to 1.1 for eight in ten. About a quarter of those were measured as diffusivities, which we multiplied by our own heat capacities. For 19 oxide and nitride films the median was 0.8 too, but that range was 0.5 to 1.6, and it predicted the changes between one laboratory's films no better than assuming none. In–Zn and In–Ga–Zn oxides read 0.45 to 0.75, and no oxide of Hf or Zr could be checked. Other temperatures are nearly unchecked, and the cold values can be much lower still, as Si₃N₄'s was at 100 K.", "numerical_tests": "In tests on three to fourteen oxide cells each, other k-points, a higher cutoff or HSE06 moved the value at 300 K by under 2%. Twice the atoms moved Al₂O₃'s by 2%, and SiO₂'s by −1 ± 8%. VASP's force constants, with our own sum, agreed within 3% in two cells.", "cautions": ["Some of these results are doubtful; see the notes after them."], "at_300_k_w_per_m_k": 0.675, "its_standard_error_over_the_cells": 0.01, "by_cell_at_300_k_w_per_m_k": {"1": 0.634, "2": 0.651, "3": 0.661, "4": 0.684, "5": 0.719, "6": 0.702}, "thermal_diffusivity_at_300_k_mm2_per_s": 0.3, "by_temperature_w_per_m_k": {"100 K": 0.33, "150 K": 0.46, "200 K": 0.556, "250 K": 0.625, "300 K": 0.675, "400 K": 0.737, "500 K": 0.772, "600 K": 0.793}, "notes_on_the_results": {"cautions": ["In cell 5, some interpolated modes away from Γ are imaginary, and are left out."]}}, "minimum_thermal_conductivity": {"method": "Cahill and Pohl's formula, for comparison, with the speeds of sound from Voigt's averages of VASP's r²SCAN+rVV10 elastic constants. For those a learned potential proposed how the ions follow a strain.", "known_error": "For about 75 oxides and nitrides, the value at 300 K was a median 1.0 times the measured one, and 0.7 to 1.6 for eight in ten. Such cells' Young's moduli average about a fifth under the measured ones, so the speeds are probably a tenth low.", "longitudinal_and_transverse_speeds_km_per_s": [3.79, 2.03], "at_300_k_w_per_m_k": 0.7, "at_high_temperature_w_per_m_k": 0.74}, "thermodynamics": {"method": "Our harmonic sums over the same r²SCAN+rVV10 modes of our DFT code, at constant volume.", "known_error": "They weren't checked against measurements. They leave out anharmonicity, expansion, the glass transition and the configurational entropy.", "heat_capacity_j_per_g_k": {"100 K": 0.158, "150 K": 0.224, "200 K": 0.274, "250 K": 0.311, "300 K": 0.337, "400 K": 0.371, "500 K": 0.39, "600 K": 0.401}, "vibrational_entropy_at_300_k_j_per_k_and_mole_of_atoms": 23.1, "zero_point_energy_mev_per_atom": 62.4}, "vibrations": {"method": "Our sums over the same harmonic r²SCAN+rVV10 modes and Allen–Feldman diffusivities of our DFT code, with the cells pooled. A participation ratio is 1 where all atoms share a mode's energy equally.", "known_error": "They weren't checked against measurements. In four cells of various glasses, VASP's wavenumbers agreed within about 5 cm⁻¹ (root mean square). So small a cell describes the lowest band poorly, and overstates a localised mode's participation ratio.", "columns": ["per cent of the modes", "their mean diffusivity in mm²/s", "per cent of the conductivity at 300 K", "their mean participation ratio at Γ", "per cent of the infrared intensity at Γ, by the Born charges of every cell"], "by_wavenumber_per_cm": {"0 to 50": [4.4, 0.47, 8.7, 0.17, 0.3], "50 to 100": [11.3, 0.285, 13.6, 0.19, 1.9], "100 to 150": [9.0, 0.277, 10.3, 0.35, 4.0], "150 to 200": [8.6, 0.307, 10.7, 0.4, 5.6], "200 to 250": [8.5, 0.31, 10.2, 0.39, 6.9], "250 to 300": [8.2, 0.311, 9.4, 0.39, 8.8], "300 to 350": [7.5, 0.299, 7.8, 0.37, 9.1], "350 to 400": [6.9, 0.287, 6.6, 0.36, 9.0], "400 to 450": [6.6, 0.277, 5.6, 0.29, 7.7], "450 to 500": [5.6, 0.244, 3.9, 0.26, 8.7], "500 to 550": [4.9, 0.261, 3.3, 0.26, 8.9], "550 to 600": [4.5, 0.31, 3.3, 0.27, 9.8], "600 to 650": [3.6, 0.316, 2.4, 0.25, 6.9], "650 to 700": [2.8, 0.316, 1.7, 0.23, 4.7], "700 to 750": [2.4, 0.322, 1.3, 0.23, 2.8], "750 to 800": [2.4, 0.211, 0.8, 0.17, 2.2], "800 to 850": [1.9, 0.162, 0.4, 0.11, 1.6], "850 to 900": [1.0, 0.088, 0.1, 0.06, 1.0]}}, "dielectric_response": {"method": "Perturbation theory in r²SCAN+rVV10 by our DFT code, on a shifted 2×2×2 mesh, with the ions' part from the harmonic modes at Γ. One soft mode can dominate that part in a cell, so these are medians over every cell.", "known_error": "These weren't themselves checked against measurements. In 356 oxide cells both constants were a median 2% above those of a method in VASP, whose static constant erred by about 25% against measured oxides. That one was 1.6 to 1.8 times too high for five of nine films with much La or Zr, and only 0.4 to 0.6 of the four highest measured constants, those of Nb₂O₅, SrTa₂O₆, LaLuO₃ and a bismuth borate.", "electronic_dielectric_constant": 5.33, "static_dielectric_constant": 31.7, "mean_born_charges_e": {"Bi": 4.42, "Nb": 6.08, "O": -2.65, "Ti": 5.09}}, "run_times": ["r²SCAN+rVV10 relaxation, perturbation theory with a field and Allen–Feldman sums in our DFT code, 6 runs (97 to 100 atoms): 627 to 810 s each on 16 vCPUs (AMD EPYC)."]}